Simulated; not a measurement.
{"formula": "Sc4W2Zn3C3", "space_group": "C2/c", "property": "Bader charges", "method": {"name": "r²SCAN, with Bader's analysis of the density", "program": "our DFT code", "known_error": "In our tests on over 100 crystals, our DFT code's and VASP's mean charges of an element differed by 0.01 e in the median, and by about 0.3 e at most, in perchlorates, where our DFT code's match a calculation with all the electrons."}, "notes": ["A Bader charge is not an oxidation state: in a salt it's usually smaller, and in an alloy it also counts how the atoms share the space.", "Our own script averages the atoms' charges, and gives any maximum of the density on a bond between two like atoms of a non-metal or metalloid to those atoms.", "Electrons between the atoms, as in an electride, count as an atom's unless the density has a maximum there.", "The values leave out spin–orbit coupling."], "structure": {"cell": {"a": 9.651, "b": 5.6, "c": 13.977, "beta": 104.42}, "sites": [["Sc", "8f", 0.1176, 0.0694, 0.0979], ["Sc", "8f", 0.2081, 0.0924, 0.402], ["W", "8f", 0.064, 0.4107, 0.9284], ["Zn", "4e", 0, 0.8419, 0.25], ["Zn", "8f", 0.1293, 0.4547, 0.2481], ["C", "4c", 0.25, 0.25, 0], ["C", "8f", 0.0788, 0.263, 0.4999]], "relaxed_in": "r²SCAN", "starting_structure": "a calculated one from the Open Quantum Materials Database"}, "values": {"mean_charges_e": {"Sc": 1.61, "W": 0.84, "Zn": -0.81, "C": -1.89}, "mean_basin_volumes_Å3": {"Sc": 10.8, "W": 16.6, "Zn": 22.1, "C": 13.4}}, "ground_state": {"method": "r²SCAN", "program": "our DFT code", "energy_above_hull_meV_per_atom": 44, "magnetic_order": "none"}, "run_times": {"this_property": ["Our DFT code, r²SCAN single point with Bader charges (24 atoms, 240 k-points): 35 s on 16 vCPUs (AMD EPYC)."]}}